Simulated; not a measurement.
{"formula": "VSe2", "space_group": "Fmm2", "property": "altermagnetism and spin splitting", "method": {"name": "r²SCAN+rVV10", "program": "dft", "known_error": "Its classing of a given order agreed with a second analysis for all 137 antiferromagnets in our tests, so it is as sure as the calculated order and structure."}, "notes": ["The remaining notes are on the crystal's structure and ground state.", "Without a U, the gap in r²SCAN+rVV10 of a compound with moments on an open d shell can be several times too narrow.", "r²SCAN+rVV10 can choose the wrong magnetic order, or give one to a crystal that really has none."], "structure": {"cell": {"a": 3.343, "b": 12.962, "c": 5.76}, "sites": [["V", "4a", 0, 0, 0], ["Se", "8c", 0, 0.122, 0.3338]], "relaxed_in": "r²SCAN+rVV10", "starting_structure": "a calculated one from the Alexandria database"}, "values": {"is_altermagnet": false, "largest_spin_moment_within_a_sphere_μB": 1.05}, "ground_state": {"method": "r²SCAN+rVV10", "program": "dft", "energy_above_hull_meV_per_atom": 10, "magnetic_order": "antiferromagnetic"}, "notes_on_the_results": {"notes": ["In the calculated order, spins are parallel out to 6.66 Å, and opposed in 2/3 of the V–V pairs at 6.69 Å and in all at 7.09 Å. The real crystal's pattern can be another.", "It isn't an altermagnet, since a translation takes one spin's atoms to the other's, which makes the two spins' bands the same at every k-point. None of the orders that were searched is one."]}}